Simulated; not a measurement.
{"formula": "Sr3YRhO6", "space_group": "R-3c", "property": "core-level binding energy in X-ray photoemission", "of": {"line": "O 1s"}, "method": {"name": "HSE06 without the valence electrons' spin–orbit coupling, with a core electron taken out of one atom in a supercell of 44 atoms, and the valence electrons relaxed (ΔSCF)", "program": "dft", "known_error": "In our tests without moments, this calculation in HSE06 missed 25 measured lines of B to Ti by 0.45 eV on average, mostly on the low side."}, "notes": ["The hole leaves the supercell charged. The DFT code adds 0.55 eV for its periodic images, with the electrons' permittivity of 4.2 to 5.0 that it gives in r²SCAN.", "Counted from the valence band's top, an energy tells as much of that top as of the atom's charge, and a spectrum that is counted from the Fermi level would lie higher.", "The energies are the calculation's own, with no measured line to set their scale. In the supercell, the DFT code's search for a lower state of the electrons was off. Satellites, vibrations and surfaces are left out.", "The remaining notes are on the crystal's structure and ground state.", "In our tests on compounds of Rh, Ir, Pd, Pt or Au with oxygen or a halogen, the gap in r²SCAN was typically 30 to 50% narrower than HSE06's, which may itself be too wide."], "values": {"binding_energy_from_the_valence_band_top_eV": 527.28, "counted_from": "the valence band's top"}, "structure": {"cell": {"a": 9.775, "c": 11.335}, "sites": [["Sr", "18e", 0.3696, 0, 0.25], ["Y", "6a", 0, 0, 0.25], ["Rh", "6b", 0, 0, 0], ["O", "36f", 0.0226, 0.179, 0.3877]], "relaxed_in": "r²SCAN", "starting_structure": "a calculated one from the Materials Project"}, "ground_state": {"method": "r²SCAN", "program": "dft", "energy_above_hull_meV_per_atom": 0, "magnetic_order": "none"}, "notes_on_the_results": {"notes": ["The same calculation in plain r²SCAN gives 528.86 eV. Part of that difference is the core's own, and alike in all of the element's crystals."]}, "run_times": {"this_property": ["HSE06 single point (22 atoms, 18 k-points): 21 s on 16 vCPUs (AMD EPYC).", "r²SCAN DFPT permittivity and Born charges with their ground state (22 atoms, 54 k-points, 54-point k-mesh for the density and further k-points of its own for the field's response): 15 s on 16 vCPUs (AMD EPYC).", "pydefect, image-charge correction: 2 s on 4 vCPUs (Intel Xeon).", "HSE06 ΔSCF core-level binding energy from a ground state and a spin-polarised core-hole run (44 atoms, 9 k-points): 11 min on 16 vCPUs (AMD EPYC).", "r²SCAN single point (22 atoms, 18 k-points): 9 s on 4 vCPUs (AMD EPYC).", "r²SCAN ΔSCF core-level binding energy from a ground state and a spin-polarised core-hole run (44 atoms, 9 k-points): 39 s on 16 vCPUs (AMD EPYC).", "Together these used 3.4 vCPU-hours."]}}